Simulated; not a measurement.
{"formula": "Bi2S3", "space_group": "Pnma", "property": "spin–orbit splittings at the band edges", "method": {"name": "r²SCAN with spin–orbit coupling", "program": "our DFT code", "known_error": "In our tests on 11 semiconductors with no atom heavier than tellurium, r²SCAN's split-off energies were typically 5% under the measured ones (in Carrier and Wei, arXiv:cond-mat/0403409), while its gaps are usually too narrow, and its spin splittings have had only one test against measurement (Sakano et al., arXiv:1205.3005)."}, "notes": ["The bands, and so the gap, were made self-consistent with spin–orbit coupling, with no atom moved.", "The crystal has an inversion, which with time reversal keeps every level twofold, so no band's spins are split.", "Coordinates of k are in the reciprocal axes of the conventional cell.", "The remaining notes are on the crystal's structure and ground state.", "Without spin–orbit coupling, the gap in r²SCAN+rVV10 of a compound of Pb, Bi or Po can be far wider than the real one, as it is in PbTe and Bi₂Te₃.", "With spin–orbit coupling a gap in r²SCAN+rVV10 is usually too narrow, so it needn't be nearer the real one than the gap without."], "caution": "The crystal's structure or ground state is in some doubt; see the notes after the results.", "values": {"r²SCAN_gap_without_the_coupling_eV": 1.63, "r²SCAN_gap_with_the_coupling_eV": 1.14, "valence_top_at": "near k = (0.33, 0, 0)", "conduction_bottom_at": "near k = (0, 0, 0.15)", "valence_spin_splitting_meV": 0, "valence_spin_splitting_coefficient_α_eV_Å": 0, "conduction_spin_splitting_meV": 0, "conduction_spin_splitting_coefficient_α_eV_Å": 0}, "measured": ["The measured band gap is about 1.3 eV, at an unstated temperature, taken here to be of the form with space group Pnma (quoted by Fortulan et al., ACS Applied Energy Materials, 2022).", "A measured gap includes the effects of vibrations and of spin–orbit coupling, which usually narrow it, and an optical one is lower again by the exciton's binding. Where the gap is indirect, a value that isn't said to be direct or indirect may be the lowest direct gap.", "Measured: band gap 1.3 eV (direct).", "Measured: band gap 1.3 eV (orthorhombic).", "Measured: band gap 1.3 eV (298 K)."], "structure": {"cell": {"a": 11.361, "b": 3.987, "c": 11.076}, "sites": [["Bi", "4c", 0.0132, 0.25, 0.1742], ["Bi", "4c", 0.3393, 0.25, 0.9672], ["S", "4c", 0.0491, 0.25, 0.6286], ["S", "4c", 0.2141, 0.25, 0.3067], ["S", "4c", 0.3784, 0.25, 0.5573]], "relaxed_in": "r²SCAN+rVV10", "starting_structure": "a measured one from the Crystallography Open Database"}, "ground_state": {"method": "r²SCAN+rVV10", "program": "our DFT code", "energy_above_hull_meV_per_atom": 0, "magnetic_order": "none"}, "notes_on_the_results": {"notes": ["Without the coupling, neither edge is a threefold level that lies clear of the other bands, so no split-off energy is given.", "The remaining notes are on the crystal's structure and ground state.", "Only estimates put some other structures of this formula higher, so one may still be lower. They rest partly on a stored DFT result in ABINIT's r²SCAN, shifted by a fit to the scale of our DFT code's r²SCAN+rVV10, and partly on a structure that a learned potential relaxed, and DFT didn't."]}, "run_times": {"this_property": ["Our DFT code, r²SCAN single point, 2 runs (20 atoms): 10 s (20 k-points) and 29 s (90 k-points) on 4 vCPUs (Intel Xeon).", "Our DFT code, r²SCAN single point with band energies, 3 runs (20 atoms, 20 k-points): from 11 s (bands at 22 k-points) to 16 s (bands at 44 k-points) on 16 vCPUs (Intel Xeon), summing to 42 s.", "Our DFT code, r²SCAN single point with band energies, 2 runs (20 atoms, 20 k-points, bands at 10 k-points): 28 to 31 s each on 4 vCPUs (Intel Xeon).", "Our DFT code, r²SCAN+SOC single point with band energies (20 atoms, 20 k-points, with a search for the band edges): 25 min on 16 vCPUs (Intel Xeon).", "Together these used 7.1 vCPU-hours."]}}